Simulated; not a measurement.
{"formula": "Mn3P", "space_group": "I-4", "property": "magnetic ground state among collinear orders", "method": {"name": "r²SCAN", "program": "dft", "known_error": "On metals of V to Ni other than oxides and halides in our tests, it told rightly whether a magnet has a net moment or is an antiferromagnet in 82 of 96, made strong magnets' net moments 14% too large on average, and gave moments to 13 of 22 that have no magnetic order. Its competing phases and elements may have used one too. Put on one zero, their energies agreed within 0.13 meV per atom in nine of ten, but about one magnetic run in fifty ended in another state."}, "notes": ["The moments are spins alone, and a site's is that within a sphere whose radius is about 0.4 of its atom's shortest bond.", "A label such as Mn1 counts that element's sites, in the structure's order.", "A real form can lie above another if it is made at high pressure or temperature. DFT can also misrank two forms, as r²SCAN puts rutile above anatase, and hcp Co above bcc.", "r²SCAN can give a metal moments that are too large, or that the real one lacks, and can choose the wrong order.", "r²SCAN's large moments on Mn made several metals' volumes over 5% too large in our tests."], "caution": "Some of these results are doubtful; see the notes after them.", "values": {"magnetic_order": "antiferromagnetic", "kind_of_order_is_decided_in_this_method": true, "net_moment_μB_per_formula_unit": 0.0, "site_moments_μB": {"Mn1": [3.07, -3.07], "Mn2": [3.41, -3.41], "Mn3": [3.19, -3.19], "P": [0.03, -0.03]}, "list_of_orders": [{"order": "spins opposed in all of the Mn2–Mn2 pairs at 2.59 Å, half of the Mn2–Mn3 pairs at 2.65 Å, all of the Mn1–Mn1 pairs at 2.67 Å and 1/3 of the Mn1–Mn3 pairs at 2.70 Å", "energy_meV_per_magnetic_atom": -42}, {"order": "the ground state's order (spins opposed in none of the Mn2–Mn2 pairs at 2.59 Å, none of the Mn2–Mn3 pairs at 2.65 Å, none of the Mn1–Mn1 pairs at 2.67 Å and 2/3 of the Mn1–Mn3 pairs at 2.70 Å)", "energy_meV_per_magnetic_atom": -39}, {"order": "spins opposed in all of the Mn2–Mn2 pairs at 2.59 Å, half of the Mn2–Mn3 pairs at 2.65 Å, none of the Mn1–Mn1 pairs at 2.67 Å and 1/3 of the Mn1–Mn3 pairs at 2.70 Å", "energy_meV_per_magnetic_atom": -28}, {"order": "parallel spins", "energy_meV_per_magnetic_atom": 0}]}, "structure": {"cell": {"a": 9.478, "c": 4.671}, "sites": [["Mn", "8g", 0.0327, 0.1439, 0.2382], ["Mn", "8g", 0.0794, 0.6054, 0.0075], ["Mn", "8g", 0.178, 0.7188, 0.4931], ["P", "8g", 0.0414, 0.2038, 0.7359]], "relaxed_in": "r²SCAN", "starting_structure": "a measured one from the Crystallography Open Database"}, "measured": ["The measured magnetic order is antiferromagnetic, helical, at 7 K, by neutron diffraction, on a single crystal (Kotegawa et al., arXiv:2001.07420, 2020).", "A real order can be non-collinear, or repeat over a longer distance than any of the few arrangements that are calculated."], "ground_state": {"method": "r²SCAN", "program": "dft", "energy_above_hull_meV_per_atom": 24}, "notes_on_the_results": {"notes": ["By their coarse meshes of k-points, the list's energies can be several meV off.", "Its volume ends 8% larger than in the measured structure from which it began, which is beyond the usual error.", "Another structure of this formula, one built by analogy with a form of V₃P, in space group P4_2/n, lies 21 meV per atom below the crystal.", "Spins are parallel out to 2.50 Å, and opposed in all of the Mn1–Mn3 pairs at 2.67 Å and in none of the Mn2–Mn3 pairs at 2.68 Å.", "This is the lowest state found from 72 collinear starts. The list's distances and energies, per Mn, are from rougher runs with fewer k-points, on the structure relaxed from parallel spins. With the two compared states relaxed and with the full k-points, this state lies 56 meV per Mn below parallel spins. The order that is lowest in the list ends 0.7 meV per Mn above this one. The list leaves out further states, from −26 up.", "By our own fit to the orders' energies, the couplings compete. So a non-collinear order, which this search leaves out, may be lower."]}}